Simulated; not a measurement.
{"formula": "AlN", "space_group": "P6_3mc", "property": "point defect", "of": {"defect": "C on N's site"}, "method": {"name": "HSE06 supercell at one k-point, with the atoms relaxed from where r²SCAN left them after a search in PBEsol, and corrected for its size, with r²SCAN's changes of energy in a larger supercell of 156 atoms", "program": "VASP 6.6.1, with our DFT code for the band gap and the permittivities, and pydefect 0.10.1 for the correction", "known_error": "Only two deep acceptors' levels were checked, which were 0.06 and 0.13 eV deeper than measured; those tests had no larger supercell and no relaxation in the hybrid."}, "notes": ["Charges from +3 to −1 were calculated, in a supercell of 64 atoms whose images lie 9.6 Å apart. There, at one mean-value k-point, away from Γ, VASP relaxed 21 defect structures with PBEsol, and then, with r²SCAN, the best at each charge that the defect held. A relaxation stops, often at its first step in the second functional, once it is predicted to gain under 4 meV more in the first or 8 meV in the second, and that gain is counted. One that runs out of steps may have up to 50 meV left. The size correction (after Kumagai and Oba) uses a static permittivity of 7.7 to 9.1 by axis.", "Each charge's spin was chosen in PBEsol, at a k-point that splits degenerate levels, so a higher one may be the true one. Only the nearest neighbours are listed, so longer bonds may be left out.", "The remaining notes are on the crystal's structure and ground state.", "The gap in r²SCAN is typically 20 to 30% too narrow, by our tests."], "caution": "Some of these results are doubtful; see the notes after them.", "structure": {"cell": {"a": 3.107, "c": 4.979}, "sites": [["Al", "2b", "1/3", "2/3", 0], ["N", "2b", "1/3", "2/3", 0.3816]], "relaxed_in": "r²SCAN", "starting_structure": "a measured one from the Crystallography Open Database"}, "values": {"host_band_gap_eV": 5.6, "stable_charges": [3, 1, 0, -1], "transition_levels": [{"charges": "+3/+1", "above_valence_band_eV": 0.17, "below_conduction_band_eV": 5.43}, {"charges": "+1/0", "above_valence_band_eV": 0.69, "below_conduction_band_eV": 4.91}, {"charges": "0/-1", "above_valence_band_eV": 1.69, "below_conduction_band_eV": 3.91}], "capture_of_a_carrier": {"charge_before": 0, "captures": "electron", "zero_phonon_line_eV": 3.91, "relaxation_energy_eV": 0.87, "mean_phonon_energy_meV": 82, "huang_rhys_factor": 10.6, "classical_barrier_to_nonradiative_capture_eV": 2.65, "emission_peak_if_radiative_eV": 3.04, "emission_width_at_300_K_eV": 0.66}}, "ground_state": {"method": "r²SCAN", "program": "our DFT code", "energy_above_hull_meV_per_atom": 0, "magnetic_order": "none"}, "notes_on_the_results": {"notes": ["VASP then relaxed the perfect cell and five of the defect's structures in HSE06, on the same lattice. The perfect cell's atoms hardly moved. The valence-band top is the perfect cell's highest level, moved by r²SCAN's step from its k-point to the true top, and the gap of 5.6 eV is HSE06's by our DFT code.", "With r²SCAN, VASP also relaxed the states that are stable or nearly so in a larger supercell, of 156 atoms whose images lie 12.3 Å apart, and corrected them likewise. That changed their energies by −0.29 eV at +3, −0.09 eV at +2, +0.05 eV at +1, 0.00 eV at 0 and +0.01 eV at −1. HSE06 wasn't run in that cell, and its energies at those charges are given the same changes.", "As the Fermi level rises through the gap, the defect's charge goes from +3 to +1, then 0, then −1. (+3/+1) lies 0.17 eV above the valence-band top and 5.43 eV below the conduction-band bottom. It takes more than one electron at once (negative U), and there the charge +2 lies 0.28 eV higher. (+1/0) lies 0.69 eV above the valence-band top and 4.91 eV below the conduction-band bottom. (0/−1) lies 1.69 eV above the valence-band top and 3.91 eV below the conduction-band bottom.", "Counting from the valence-band top, the study from r²SCAN's energies, in the same gap, has (+3/+1) at 0.05 eV; (+1/0) at 0.89 eV; (0/−1) at 1.90 eV.", "At a charge of −1, it has 4 Al at 1.89 Å, where N had 4 Al at 1.89 Å. At a charge of 0, with one unpaired electron and 54% of the atoms' spin on one C, it has 4 Al at 1.94 to 2.04 Å, where N had 4 Al at 1.89 Å. At a charge of +1, with two unpaired electrons and 56% of the atoms' spin on one C, it has 4 Al at 1.97 to 2.12 Å, where N had 4 Al at 1.89 Å. At a charge of +3, it has 1 N at 1.39 Å and 2 Al at 1.96 to 2.01 Å, where N had 4 Al at 1.89 Å, and lies 0.9 Å off the site, and one N atom has moved 0.9 Å towards the defect's site.", "The defect's own relaxation in HSE06 gained 0.02 eV at +3, 0.01 eV at +2, 0.02 eV at +1, 0.01 eV at 0 and 0.00 eV at −1.", "At a charge of 0 the defect can capture an electron from the conduction-band bottom, which frees 3.91 eV. The atoms then move, by 1.0 amu^½ Å in mass-weighted distance, and give 0.87 eV to phonons, so the emission peaks at 3.04 eV. Of that relaxation, 0.27 eV is the correction for the cell's size, mostly for the ions' polarisation beyond it. The motion and its forces are only those within the cell. By the forces that set off that motion, the phonons' mean energy is 82 meV, and so the Huang–Rhys factor is 11. That makes the band 0.63 eV wide at half its height in the cold, and 0.66 eV at 300 K. The two states' parabolas cross 2.7 eV up, which is the classical barrier to capture without light. Any error in HSE06's gap passes into these energies. Stiff modes rule the phonons' mean energy, so the Huang–Rhys factor is a lower bound. In our one test, HSE06 put the emission of C in GaN 0.6 eV too low.", "That near the valence-band top, and at so high a charge, (+3/+1) may not lie in the gap at all, given the error of the correction for the cell's size.", "HSE06 often makes so wide a gap too narrow, by a few tenths of an eV or, in the widest, by over 2 eV, so levels may lie further from one edge or both than is given, and one just inside the true gap may be missed.", "The remaining notes are on the crystal's structure and ground state.", "Only estimates put some other structures of this formula higher, so one may still be lower. They rest partly on a stored DFT result in our DFT code's r²SCAN, and partly on structures that a learned potential relaxed, and DFT didn't."]}, "run_times": {"this_property": ["Our DFT code, r²SCAN single point (4 atoms, 320 k-points): 4 s on 4 vCPUs (AMD EPYC).", "Our DFT code, HSE06 single point (4 atoms, 144 k-points): 3 s on 16 vCPUs (AMD EPYC).", "Our DFT code, r²SCAN single point with band energies (4 atoms, 600 k-points, bands at 4 k-points): 4 s on 4 vCPUs (AMD EPYC).", "Our DFT code, r²SCAN DFPT Γ-point phonons, permittivity and Born charges with their ground state (4 atoms, 320 k-points, 320-point k-mesh for the density and further k-points of its own for the field's response): 8 s on 4 vCPUs (Intel Xeon).", "pydefect, finite-size charge corrections, 33 runs: 2 to 3 s each on 4 vCPUs, summing to 69 s.", "Its runs, timed or not, include those on the perfect crystal, and the semilocal search for the defect's structures."]}}